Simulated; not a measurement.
{"formula": "Sr2MgSi2O7", "space_group": "P2_1/c", "property": "Bader charges", "method": {"name": "r²SCAN, with Bader's analysis of the density", "program": "our DFT code", "known_error": "In our tests on over 100 crystals, our DFT code's and VASP's mean charges of an element differed by 0.01 e in the median, and by about 0.3 e at most, in perchlorates, where our DFT code's match a calculation with all the electrons."}, "notes": ["Sites are numbered by element in the order of the structure's list, and are given only where an element's atoms differ by 0.05 e or more.", "A Bader charge is not an oxidation state: in a salt it's usually smaller, and in an alloy it also counts how the atoms share the space.", "Our own script averages the atoms' charges, and gives any maximum of the density on a bond between two like atoms of a non-metal or metalloid to those atoms.", "The remaining notes are on the crystal's structure and ground state.", "The gap in r²SCAN is typically 20 to 30% too narrow, by our tests."], "caution": "The crystal's structure or ground state is in some doubt; see the notes after the results.", "values": {"mean_charges_e": {"Sr": 1.66, "Mg": 1.75, "Si": 3.3, "O": -1.67}, "charges_of_unlike_sites_e": {"O1": -1.67, "O2": -1.65, "O3": -1.71, "O4": -1.67, "O5": -1.67, "O6": -1.64, "O7": -1.67}, "mean_basin_volumes_Å3": {"Sr": 17.0, "Mg": 5.0, "Si": 2.8, "O": 16.8}}, "structure": {"cell": {"a": 9.486, "b": 7.934, "c": 10.288, "beta": 122.86}, "sites": [["Sr", "4e", 0.0675, 0.0368, 0.2646], ["Sr", "4e", 0.4282, 0.732, 0.9547], ["Mg", "4e", 0.2768, 0.1148, 0.6606], ["Si", "4e", 0.1185, 0.7231, 0.0364], ["Si", "4e", 0.3499, 0.0353, 0.138], ["O", "4e", 0.062, 0.1935, 0.6243], ["O", "4e", 0.1234, 0.7251, 0.1954], ["O", "4e", 0.1845, 0.5878, 0.516], ["O", "4e", 0.2433, 0.5848, 0.0341], ["O", "4e", 0.3177, 0.2143, 0.0506], ["O", "4e", 0.3591, 0.0484, 0.2997], ["O", "4e", 0.486, 0.0501, 0.8467]], "relaxed_in": "r²SCAN", "starting_structure": "a calculated one from the Alexandria database"}, "ground_state": {"method": "r²SCAN", "program": "our DFT code", "energy_above_hull_meV_per_atom": 23, "magnetic_order": "none"}, "notes_on_the_results": {"notes": ["The remaining notes are on the crystal's structure and ground state.", "The crystal lies 23 meV per atom above another structure of this formula, a measured one (COD 4317123) in space group P-42_1m."]}, "run_times": {"this_property": ["Our DFT code, r²SCAN single point with Bader charges (48 atoms, 64 k-points): 27 s on 16 vCPUs (AMD EPYC)."]}}